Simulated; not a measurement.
{"material": "amorphous Ti₄₈La₃₂Nb₂₀ oxide", "family": "optical oxide films and glasses", "design": {"base": "Ti", "second": "Nb", "second_percent": 20, "third": "La", "third_percent": 32, "fourth": null, "fourth_percent": 0}, "nominal_atomic_percent": {"La": 10.88, "Nb": 6.8, "O": 65.99, "Ti": 16.33}, "method": "One cell of this glass, which learned potentials quenched from the melt and DFT then relaxed. One cell's values scatter about the glass's. Springs kept the hot anions from pairing. So fast a quench leaves more disorder than a real glass has, and the composition may really crystallise or unmix. VASP then calculated the cells in r²SCAN+rVV10 at one k-point, without spin. A cell counts as relaxed if no force is over 0.15 eV/Å. A learned potential proposes how the ions follow a strain or a field, and directions in which it slides are pinned. That can leave one cell's modulus a fifth too high. The moduli are Voigt's averages, an upper bound. Neighbours are counted within 1.32 times the cation's usual distance to its three nearest anions, and their means are over the cations. The mean bond length averages each kind of bond's median. The formation energy is from the elements' crystals and molecules, whose runs had their own cutoff and k-meshes, with no correction. The electrons' responses are plain r²SCAN's. The spectrum is of independent electrons on a finer mesh, with the empty bands raised by HSE06's shift. Tauc's line is fitted where α is 30,000 to 200,000 per cm, and no gap is given where it ends well below the cells' lowest transitions. The index is at 633 nm, from ε∞ in a finite field, with that spectrum's dispersion.", "check_against_measurements": {"summary": "Against measurements on dense films and bulk glasses of oxides and oxynitrides, this method's mean error, and its root-mean-square error in a change, were: density 1% low and 5% (45 cases); Young's modulus 18% low and 21% (29 cases); index 1% high and 3% (34 cases); dielectric constant κ 3% low and 37% (76 cases); Tauc gap 13% low and 23% (31 cases, and 1 with no value). Over amorphous materials of all sorts, they were 1% high and 2% for 50 bond lengths, and 1% high and 13% for 53 coordination numbers. No formation energy or thermal conductivity was compared.", "properties": {"density": {"bar": "met", "least_change_taken_as_resolved": "12%"}, "Young's modulus": {"bar": "missed, with an error in a change of 21% (23% among films), against a bar of 11% and 64% for predicting no change", "least_change_taken_as_resolved": "26%"}, "refractive index": {"bar": "missed, with an error in a change of 4.1% among films, against a bar of 3.5% and 19% for predicting no change", "least_change_taken_as_resolved": "7%"}, "dielectric constant κ": {"bar": "missed, with an error in a change of 37% (45% among films), against a bar of 15% and 90% for predicting no change", "least_change_taken_as_resolved": "57%"}, "Tauc gap": {"bar": "missed, with an error in a change of 23%, against a bar of 9% and 39% for predicting no change", "least_change_taken_as_resolved": "26%"}, "mean bond length": {"bar": "missed, with an error in a change of 2.7% among films, against a bar of 2% and 22% for predicting no change", "least_change_taken_as_resolved": "4%"}, "mean coordination number": {"bar": "missed, with an error in a change of 13% (15% among films), against a bar of 10% and 69% for predicting no change", "least_change_taken_as_resolved": "17%"}}}, "known_limit": "In the comparison with measurements, five of nine films with much La or Zr had a calculated κ of 1.6 to 1.8 times the measured one, though two of LaLuO₃ had a third too little. So a rise in κ that comes from adding either may not be real.", "atoms_in_the_cell": {"La": 11, "Nb": 7, "O": 68, "Ti": 17}, "density_g_per_cm3": 5.003, "youngs_modulus_gpa": 102.638, "mean_coordination": 6.314, "mean_bond_length_angstrom": 2.186, "formation_energy_ev_per_atom": -3.406, "static_dielectric_constant": 27.416, "refractive_index": 2.22, "tauc_gap_ev": 4.228, "bulk_modulus_gpa": 97.101, "shear_modulus_gpa": 38.765, "electronic_dielectric_constant": 4.697, "hse06_gap_between_levels_at_gamma_ev": 4.201, "failures": [], "structure_from_the_learned_potential": {"cubic_cell_side_angstrom": 11.073, "positions_angstrom": {"La": [[9.0, 2.074, 9.124], [5.978, 7.674, 9.01], [8.936, 9.667, 0.548], [5.777, 3.618, 2.455], [3.021, 5.295, 10.848], [8.889, 5.916, 3.369], [2.962, 1.639, 4.721], [2.591, 9.324, 10.852], [1.67, 5.935, 4.733], [0.333, 11.041, 6.854], [7.376, 4.398, 6.244]], "Nb": [[10.816, 2.963, 3.775], [1.951, 8.017, 7.734], [5.041, 6.607, 4.125], [1.118, 3.136, 8.077], [4.039, 4.974, 7.256], [0.622, 1.592, 0.305], [6.914, 0.28, 3.011]], "O": [[3.333, 7.627, 4.303], [0.155, 1.309, 4.714], [3.654, 3.519, 6.12], [6.685, 5.45, 4.077], [7.707, 1.968, 7.081], [4.274, 7.547, 0.162], [4.093, 9.757, 1.857], [9.19, 9.085, 6.672], [1.425, 3.556, 0.568], [10.4, 0.366, 11.034], [4.991, 4.204, 0.229], [9.767, 10.992, 8.387], [3.045, 3.585, 8.656], [0.76, 4.431, 6.6], [10.494, 4.41, 2.339], [10.062, 2.961, 11.07], [1.395, 3.658, 4.122], [7.347, 1.93, 2.421], [3.538, 2.387, 2.548], [5.639, 8.571, 5.225], [10.752, 2.17, 7.387], [4.03, 5.264, 3.409], [0.006, 7.149, 8.209], [2.1, 7.208, 9.578], [6.633, 9.649, 7.382], [2.302, 0.567, 0.556], [6.242, 2.712, 4.922], [7.285, 10.989, 4.897], [7.145, 5.531, 9.776], [2.202, 10.961, 3.142], [5.223, 1.154, 0.797], [2.031, 8.299, 2.071], [6.816, 2.551, 10.048], [9.791, 5.768, 10.512], [7.303, 7.015, 6.908], [11.069, 7.234, 3.574], [6.986, 7.783, 0.201], [0.983, 1.879, 9.553], [7.656, 5.124, 1.434], [0.015, 1.675, 2.264], [4.482, 1.101, 9.172], [10.848, 9.868, 4.703], [8.523, 8.05, 4.468], [10.173, 6.338, 5.791], [2.301, 1.573, 7.158], [0.54, 4.639, 9.142], [2.615, 6.207, 6.992], [9.004, 11.002, 2.851], [5.053, 0.516, 3.432], [1.64, 9.679, 8.493], [0.901, 6.218, 0.689], [4.62, 5.681, 8.995], [4.859, 0.746, 6.538], [8.49, 8.522, 9.381], [3.928, 8.623, 7.583], [0.105, 8.514, 10.843], [9.367, 7.347, 1.453], [6.813, 10.038, 1.641], [3.297, 10.102, 5.261], [7.563, 11.065, 9.758], [1.03, 8.235, 6.132], [9.35, 3.747, 4.618], [5.503, 3.542, 7.889], [5.135, 5.89, 6.078], [5.676, 7.573, 2.644], [10.933, 9.612, 2.012], [5.173, 9.831, 10.415], [9.102, 4.506, 7.785]], "Ti": [[0.172, 6.934, 10.06], [7.407, 8.458, 5.956], [0.211, 7.81, 1.837], [10.193, 8.25, 5.31], [3.753, 0.784, 1.828], [5.978, 4.101, 9.772], [5.824, 0.488, 10.283], [10.721, 10.997, 3.225], [10.902, 4.444, 0.549], [4.668, 9.739, 6.311], [4.01, 2.097, 7.798], [3.001, 9.316, 3.299], [6.586, 1.291, 5.915], [10.527, 5.468, 7.414], [8.343, 9.899, 8.334], [8.118, 6.249, 0.187], [5.509, 8.537, 1.081]]}}, "structure_relaxed_by_dft": {"cubic_cell_side_angstrom": 11.064, "positions_angstrom": {"La": [[8.977, 2.06, 9.152], [5.989, 7.679, 9.0], [8.92, 9.657, 0.531], [5.761, 3.617, 2.45], [2.993, 5.261, 10.787], [8.881, 5.917, 3.364], [2.982, 1.633, 4.733], [2.604, 9.32, 10.798], [1.691, 5.917, 4.698], [0.33, 11.063, 6.842], [7.373, 4.363, 6.24]], "Nb": [[10.786, 2.957, 3.782], [1.951, 7.999, 7.7], [5.056, 6.605, 4.146], [1.117, 3.18, 8.12], [4.054, 4.975, 7.244], [0.642, 1.58, 0.317], [6.915, 0.28, 3.002]], "O": [[3.333, 7.631, 4.284], [0.116, 1.292, 4.707], [3.676, 3.506, 6.12], [6.67, 5.434, 4.054], [7.696, 1.949, 7.076], [4.263, 7.542, 0.143], [4.092, 9.747, 1.851], [9.19, 9.108, 6.644], [1.441, 3.527, 0.638], [10.392, 0.37, 11.02], [4.971, 4.199, 0.225], [9.768, 11.004, 8.381], [3.06, 3.613, 8.652], [0.755, 4.515, 6.664], [10.495, 4.401, 2.356], [10.066, 2.96, 0.006], [1.376, 3.633, 4.176], [7.33, 1.928, 2.383], [3.556, 2.38, 2.569], [5.615, 8.549, 5.22], [10.748, 2.221, 7.418], [4.004, 5.258, 3.47], [0.005, 7.123, 8.19], [2.096, 7.208, 9.534], [6.632, 9.657, 7.372], [2.304, 0.552, 0.565], [6.232, 2.68, 4.902], [7.266, 10.949, 4.899], [7.153, 5.517, 9.757], [2.211, 10.96, 3.14], [5.216, 1.134, 0.808], [2.023, 8.317, 2.04], [6.789, 2.536, 10.048], [9.785, 5.755, 10.511], [7.32, 7.03, 6.877], [0.001, 7.237, 3.564], [6.979, 7.777, 0.189], [1.028, 1.898, 9.568], [7.643, 5.114, 1.428], [0.013, 1.668, 2.266], [4.468, 1.103, 9.18], [10.879, 9.855, 4.683], [8.501, 8.086, 4.435], [10.034, 6.321, 5.744], [2.283, 1.605, 7.168], [0.636, 4.644, 9.294], [2.657, 6.225, 6.945], [8.983, 11.003, 2.874], [5.043, 0.481, 3.447], [1.649, 9.674, 8.438], [0.905, 6.216, 0.712], [4.647, 5.673, 8.972], [4.835, 0.744, 6.54], [8.502, 8.521, 9.354], [3.937, 8.601, 7.582], [0.11, 8.481, 10.826], [9.353, 7.338, 1.443], [6.803, 10.02, 1.643], [3.251, 10.085, 5.288], [7.563, 11.051, 9.754], [0.991, 8.174, 6.113], [9.322, 3.742, 4.628], [5.513, 3.527, 7.884], [5.177, 5.878, 6.081], [5.662, 7.54, 2.624], [10.911, 9.608, 1.994], [5.177, 9.82, 10.396], [9.092, 4.488, 7.809]], "Ti": [[0.174, 6.895, 10.033], [7.4, 8.482, 5.934], [0.212, 7.8, 1.81], [10.177, 8.271, 5.266], [3.753, 0.771, 1.843], [5.976, 4.103, 9.766], [5.82, 0.495, 10.275], [10.715, 10.99, 3.205], [10.917, 4.429, 0.554], [4.646, 9.73, 6.307], [4.006, 2.1, 7.798], [2.985, 9.297, 3.282], [6.572, 1.265, 5.912], [10.442, 5.523, 7.338], [8.352, 9.902, 8.308], [8.114, 6.242, 0.189], [5.498, 8.52, 1.079]]}}, "run_times": ["melt and quench on the learned potential PET-MAD-S 1.6 (with VASP's single points, to correct its pressure), 6 runs (100 to 103 atoms): 5,278 to 10,939 s each on 4 vCPUs (AMD EPYC, Intel Xeon).", "r²SCAN+rVV10 relaxation in VASP, 6 runs (100 to 103 atoms): 1,056 to 2,836 s each on 16 vCPUs (AMD EPYC, Intel Xeon).", "r²SCAN response to a field in VASP, 4 runs (100 to 103 atoms): 2,332 to 4,743 s each on 16 vCPUs (AMD EPYC, Intel Xeon).", "r²SCAN+rVV10 force constants in VASP, 4 runs (100 to 103 atoms): 990 to 1,587 s each on 16 vCPUs (AMD EPYC).", "r²SCAN+rVV10 elastic constants in VASP, 5 runs (100 to 103 atoms): 1,366 to 3,740 s each on 16 vCPUs (AMD EPYC, Intel Xeon).", "HSE06 levels in VASP, 4 runs (100 to 103 atoms): 352 to 625 s each on 16 vCPUs (AMD EPYC, Intel Xeon).", "r²SCAN optical spectrum in VASP, 4 runs (100 to 103 atoms): 1,161 to 1,531 s each on 16 vCPUs (AMD EPYC).", "r²SCAN response to a field in VASP (again, by damped steps, as the Born charges had missed their sum rule) (103 atoms): 7,675 s on 16 vCPUs (AMD EPYC).", "r²SCAN+rVV10 elastic constants in VASP, with no result: 2,805 s on 16 vCPUs (AMD EPYC)."]}